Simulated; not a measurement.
{"step": "SiH2Cl2* → SiHCl2* + H*", "covered_by": "CO*, 4 in the cell, or 3.4 a nm²", "face": "CoSi(100)", "about": "Part of a network of reactions for the thermal atomic layer deposition of CoSi on itself. The slab was cut from the crystal at rev-vdW-DF2's lattice (a = 4.419 Å), and is 7.5 Å thick, with its lowest 50% of atoms held and Co and Si outermost. In rev-vdW-DF2 it had the lowest surface energy, by only 1 to 3%, of 29 endings of 6 low-index faces that aren't polar, each in its smallest cell, at chemical potentials midway between those of the film's equilibria with its two neighbouring solids. In rev-vdW-DF2's tests of this slab with Cl, CO and an adatom, a finer k-mesh than the energies' moved an energy of adsorption by up to 0.008 eV (0.5%), a wider cell (where the site was the same) by 0.005 eV (0.3%), and more held layers by 0.01 eV (0.7%), where the percentages are of those energies' mean size. The clean slab has no moment in rev-vdW-DF2, but r²SCAN+rVV10 has a magnetic state that is 20 meV an atom lower, which isn't used.", "method": "Plane-wave PAW DFT in our DFT code. rev-vdW-DF2 made the structures and vibrations, from starts that learned potentials proposed, and r²SCAN+rVV10, optB88-vdW and RPBE are single points on those structures. optB88-vdW is close kin to rev-vdW-DF2, so their agreement shows little. RPBE has no dispersion, so it binds large fragments too weakly, to the slab and to each other. A star marks what is adsorbed. Energies are electronic, with no zero-point energy unless they say so. PET-MAD ran with D3 dispersion. The slab is Co48Si48, with its lowest 48 atoms held, in a cell of 1.17 nm² by 25 Å, with a dipole correction. Its k-mesh is 2×2 shifted for structures and 3×3 for energies, which are extrapolated from a Gaussian smearing of 0.2 eV. Each energy had a search for lower electronic states. rev-vdW-DF2's also tested for a magnet, and the other methods have spin only where it found one. In a bond or a structure the slab's atoms are marked (s) and the layer's (l), and z is from the slab's highest atom under the layer alone. Atoms count as bonded within 1.22 times the sum of their covalent radii plus 0.1 Å, and hollows of different stacking aren't told apart. Wavenumbers are with the slab held still, so by the reduced mass the stretch of a bond to one of its atoms is too low, by up to about half where that atom is much the lighter. The layer is held still too, so the stretch of a heavy atom's bond to one of its light atoms can be several times too low. The layer's copies are spectators, and whatever the equation names is added to them. Every structure has that same count, which stay whole on the slab but are arranged anew, and its energy is taken against the layer alone, as its own search arranged it, which needn't be the lowest way. What is added can squeeze the spectators into the rest of a small cell, which can cost more than on a wide face at this coverage. Only a metal atom that is added, bare or in a complex, may bond to spectators, and not if one of its ligands is their like. Any other bond to one counts as another species, and so as another step. Whether such a layer would form, or last at a process's temperature, isn't tested here. Each reactant and product is at its lowest found, in a cell of its own with the whole layer. But SiH2Cl2* was sought by landing the free molecule, so a lower form may lie behind a barrier. A path may pass through such a form, and the values still count from the given one.", "the_layer_alone_in_rev-vdW-DF2": {"copies_by_their_bonds": {"C to 1 Co": 4}}, "search": "The learned potential PET-MAD began 18 scans and 40 guesses with the bonds half made, tried tops in 64 further arrangements of the spectators, and refined the lowest. DFT tried 2 of its lowest paths, and a lower one may exist. Moves between sites, of the spectators too, are taken to be faster than the step.", "known_errors": ["Against 15 barriers of small molecules on Ru, Rh, Ir and NiAl, derived from measurements (three are those of functionals that match molecular beams, one of them RPBE), the mean absolute error was 0.41 eV (46% of the mean size) in rev-vdW-DF2, 0.50 (55%) in r²SCAN+rVV10, 0.35 (39%) in optB88-vdW and 0.16 (18%) in RPBE. On average rev-vdW-DF2 put the 7 from the gas 0.56 eV (77%) too low, the 5 splittings on the surface 0.29 eV (31%) too low and the 3 recombinations 0.28 eV (22%) too high. In rev-vdW-DF2, 29 differences between them of over 0.2 eV (0.87 on average) were 58% off, and 86% had the right sign. So rev-vdW-DF2 missed our pass mark (0.2 eV and 25%, with differences under 50% off and 85% right in sign). RPBE met it. Trends between faces are barely tested. No measured case had a halogen, a precursor or a large ligand, or was on Mo or a silicide.", "That check is of clean faces. Among spectators only two values were checked, water's binding among O on Ru and CO's barrier to burning among O on Rh (with 0.44 of a layer, against the measured 0.5), and the mean absolute error was 0.18 eV (20% of the mean size) in rev-vdW-DF2, 0.33 (37%) in r²SCAN+rVV10, 0.18 (21%) in optB88-vdW and 0.27 (30%) in RPBE. These are too few for a pass.", "A lower arrangement may exist. A fragment that is no step's reactant has seldom had such a start.", "Of 161 random states and tops on covered faces, a search twice as long from another seed found one lower by over 0.1 eV for 29 (18%), by 1.12 eV at most, and only a higher one for 25. It found one for 1 of the 2 that had none.", "In 14 random cases with no spin in the narrower cells, VASP's r²SCAN+rVV10 gave the saddles' heights over their two ends within 0.008 eV of this program's on average (1.0% of their mean size), and 0.04 eV at worst."], "outcome": "The top is a saddle that was converged on DFT's forces, with a negative curvature along its mode. DFT relaxations from its two sides gave the structures before and after it. Those could stop at 0.05 eV/Å, so either may be a shelf and no true minimum.", "top_above_the_reactants_eV": {"covered": {"rev-vdW-DF2": 0.31, "r²SCAN+rVV10": 0.34, "optB88-vdW": 0.34, "RPBE": 0.32, "range": "0.03 eV, 9% of their mean size (0.03 eV without RPBE)"}}, "top_above_the_free_molecule_eV": {"covered": {"rev-vdW-DF2": -1.45, "r²SCAN+rVV10": -1.64, "optB88-vdW": -1.39, "RPBE": -0.37, "range": "1.27 eV, 105% of their mean size (0.25 eV without RPBE)", "signs": "agree"}, "clean": {"rev-vdW-DF2": -1.36, "r²SCAN+rVV10": -1.54, "optB88-vdW": -1.28, "RPBE": -0.4}}, "top_above_the_products_eV": {"covered": {"rev-vdW-DF2": 0.23, "r²SCAN+rVV10": 0.36, "optB88-vdW": 0.12, "RPBE": 0.13, "range": "0.24 eV, 114% of their mean size (0.24 eV without RPBE)"}, "clean": {"rev-vdW-DF2": 0.38, "r²SCAN+rVV10": 0.49, "optB88-vdW": 0.26, "RPBE": 0.3}}, "reaction_energy_eV": {"covered": {"rev-vdW-DF2": 0.08, "r²SCAN+rVV10": -0.02, "optB88-vdW": 0.21, "RPBE": 0.2, "range": "0.23 eV, 180% of their mean size (0.23 eV without RPBE)", "signs": "too near zero to tell"}}, "rise_of_the_top_from_the_clean_face_eV": {"rev-vdW-DF2": -0.09, "r²SCAN+rVV10": -0.1, "optB88-vdW": -0.11, "RPBE": 0.03, "range": "0.14 eV, of values near zero (0.02 eV without RPBE)", "signs": "too near zero to tell"}, "entrance": "PET-MAD pressed the molecule through the layer onto the slab and lifted it off in several ways, and DFT relaxed only the highest point of the lowest one or two, with the height of its centre held and springs that keep its bonds from stretching far, which can raise it. A point whose layer then moved by over 0.8 Å is passed over, so the easiest way in may be lower. It lay 3.6 Å from the slab, and at -0.30 eV against the free molecule in rev-vdW-DF2. So no clear barrier over the gas was seen, but the potential may hide one further in. The layer moved by up to 0.3 Å in that relaxation, so a point further in may lie higher.", "rates": {"about": "By transition-state theory, at kT/h over the highest in free energy of the top and the two sides, with no tunnelling, diffusion or count of equivalent paths. Where two fragments meet, a constant is per site, and is to be multiplied by both coverages. The adsorbate's atoms vibrate harmonically on a rigid slab, with imaginary modes and those under 50 cm⁻¹ raised to that, which understates the entropy of what is loosely bound. They leave out the layer's own vibrations and the entropy of its arrangements.", "°C": [200, 300, 400], "forward": {"rev-vdW-DF2_zero_point_change_to_the_top_eV": -0.07, "rev-vdW-DF2_prefactor_over_the_top_at_300_°C_per_s": "1.2e+13", "log10_rate_constant_per_s": {"rev-vdW-DF2": [10.5, 11.0, 11.3], "r²SCAN+rVV10": [10.2, 10.7, 11.1], "optB88-vdW": [10.2, 10.7, 11.1], "RPBE": [10.3, 10.9, 11.2], "range": [0.3, 0.3, 0.2], "range_without_RPBE": [0.3, 0.3, 0.2]}}, "backward": {"rev-vdW-DF2_zero_point_change_to_the_top_eV": -0.01, "rev-vdW-DF2_prefactor_over_the_top_at_300_°C_per_s": "1.8e+13", "log10_rate_constant_per_s": {"rev-vdW-DF2": [10.8, 11.3, 11.6], "r²SCAN+rVV10": [9.5, 10.2, 10.7], "optB88-vdW": [12.0, 12.3, 12.4], "RPBE": [11.9, 12.2, 12.4], "range": [2.5, 2.1, 1.7], "range_without_RPBE": [2.5, 2.1, 1.7]}}, "from_the_gas": {"about": "Of an ideal gas that is trapped at every collision, and then either leaves or takes this step, on 15 sites a nm². It assumes a free way to where the path begins, which may be a ready hole in the layer, so the real chance may be orders of magnitude lower.", "collisions_per_site_and_s_at_10_Pa": [8000.0, 7300.0, 6700.0], "log10_chance_per_collision_if_the_way_in_is_free": {"rev-vdW-DF2": [0.0, 0.0, 0.0], "r²SCAN+rVV10": [0.0, 0.0, 0.0], "optB88-vdW": [0.0, 0.0, 0.0], "RPBE": [-0.2, -0.6, -0.9], "range": [0.2, 0.6, 0.9], "range_without_RPBE": [0.0, 0.0, 0.0]}}}, "in_rev-vdW-DF2": {"apart": {"SiH2Cl2*": "Cl to 1 Co; Si to 1 Co; H to 1 Co", "SiHCl2*": "Si to 2 Co and 1 Si; H to 1 Co; Cl to 1 Co", "H*": "H to 1 Co and 1 Si"}, "along_the_path": {"before": {"eV_against_the_top_on_the_structures_mesh": -0.31, "parting_Si2–H3_Å": 1.89, "bonded": "Cl to 1 Co; Si to 1 Co; H to 1 Co"}, "top": {"eV_against_the_top_on_the_structures_mesh": 0.0, "parting_Si2–H3_Å": 2.69, "bonded": "Cl to 1 Co; Si to 1 Co; H to 1 Co"}, "after": {"eV_against_the_top_on_the_structures_mesh": -0.01, "parting_Si2–H3_Å": 2.83, "bonded": "Cl to 1 Co; Si to 1 Co; H to 2 Co"}}, "at_the_top": {"bonds_to_the_slab_Å": {"Cl1–Co(s)": [2.37], "Si2–Co(s)": [2.24], "H3–Co(s)": [1.58]}, "own_bonds_Å": {"Cl1–Si2": 2.27, "Si2–H4": 1.5, "Si2–Cl5": 2.09}, "bader_charge_e": -0.34, "bader_charges_e": {"Cl1": -0.64, "Si2": 1.87, "H3": -0.22, "H4": -0.62, "Cl5": -0.72}, "work_function_eV": {"the_layer_alone": 5.53, "with_it": 5.67}, "wavenumbers_cm-1": "409i 35 72 92 127 175 195 280 314 492 499 690 758 1566 2109", "to_the_nearest_spectators_Å": ["Cl5–C(l) 3.40", "H3–C(l) 3.77", "Cl5–O(l) 4.21"], "structure_Å": "Cl1 0.00 0.00 2.10; Si2 1.68 1.52 2.04; H3 3.80 2.42 0.65; H4 1.03 2.47 2.99; Cl5 3.06 0.51 3.24; Co(s) -0.69 -0.81 -0.02; Co(s) 2.39 2.14 0.00; C(l) 5.82 -0.80 1.74; C(l) 5.65 5.52 1.75; O(l) 2.70 -3.67 2.88"}}, "run_times": ["a search for a fragment's layers with the learned potential PET-MAD (132 atoms): 5,881 s on 16 vCPUs (AMD EPYC).", "anneals by molecular dynamics, and relaxations with a learned potential, and not DFT (104 atoms): 109 s on one shared H100.", "relaxations with a learned potential, and not DFT (104 atoms): 1 s on one shared H100.", "rev-vdW-DF2 relaxation of a slab in our DFT code, 4 runs (104 atoms): 105 to 282 s each on 16 vCPUs (AMD EPYC).", "rev-vdW-DF2 single point on a slab in our DFT code, with a search for lower electronic states, 3 runs (104 to 109 atoms): 33 to 797 s each on 16 vCPUs (AMD EPYC).", "a search for a fragment's poses with the learned potential PET-MAD (101 atoms): 979 s on 16 vCPUs (AMD EPYC).", "a search for a step's saddles with the learned potential PET-MAD, 2 runs (101 to 109 atoms): 1,479 to 2,025 s each on 16 vCPUs (AMD EPYC, Intel Xeon).", "a search for a fragment's poses among spectators with the learned potential PET-MAD (109 atoms): 914 s on 16 vCPUs (AMD EPYC).", "rev-vdW-DF2 search for a saddle and its ends in our DFT code, with the learned potential PET-MAD choosing the steps (109 atoms): 1,254 s on 16 vCPUs (Intel Xeon).", "r²SCAN+rVV10 single point on a slab in our DFT code, with a search for lower electronic states, 2 runs (104 to 109 atoms): 232 to 361 s each on 16 vCPUs (AMD EPYC, Intel Xeon).", "optB88-vdW single point on a slab in our DFT code, with a search for lower electronic states, 2 runs (104 to 109 atoms): 113 to 225 s each on 16 vCPUs (AMD EPYC, Intel Xeon).", "RPBE single point on a slab in our DFT code, with a search for lower electronic states, 2 runs (104 to 109 atoms): 58 to 71 s each on 16 vCPUs (AMD EPYC).", "rev-vdW-DF2 force constants of an adsorbate by finite differences in our DFT code (109 atoms): 808 s on 16 vCPUs (AMD EPYC)."]}